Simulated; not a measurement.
{"formula": "Ti3AlC2", "space_group": "P6_3/mmc", "property": "surface energy and work function", "of": {"face": "(1 0 -1 0)", "termination": "half a plane of TiAl, with TiC at 0.89 Å beneath it as cut"}, "method": {"name": "r²SCAN on a slab", "program": "dft", "known_error": "In our r²SCAN tests, work functions were 0.2 eV too low on average and up to 0.7 (37 faces of 16 crystals), and five elements' mean surface energies within 21% of measurement; compounds' are untested."}, "notes": ["The surface stress is rough: in our test on one face of a metal, it went from 0.8 to 1.9 N/m with the mesh and the thickness.", "The cut leaves half of one plane on each side, and a face that ends in a whole plane can have very different values.", "The cut breaks 31.5 Ti–Ti (2.96 to 3.07 Å), 17.5 Ti–C (2.07 to 2.19 Å), 7.0 Al–Al (3.07 Å) and 7.0 Ti–Al (2.90 Å) bonds per nm², for the two new faces together.", "The slab is bare and stoichiometric. A learned potential (PET-OMat) chose its cut and starting positions, from which r²SCAN relaxed it. A reconstruction may have been missed, and no other thickness was tried."], "values": {"surface_energy_J_per_m2": 2.89, "work_function_eV": 4.2, "tensile_surface_stress_averaged_over_directions_N_per_m": 0.4, "outer_atoms_move_out_from_slab_middle_A": {"Ti": -0.22, "Al": -0.35}}, "structure": {"cell": {"a": 3.069, "c": 18.631}, "sites": [["Ti", "2a", 0, 0, 0], ["Ti", "4f", "1/3", "2/3", 0.1271], ["Al", "2b", 0, 0, 0.25], ["C", "4f", "1/3", "2/3", 0.5694]], "relaxed_in": "r²SCAN", "starting_structure": "a calculated one from the Materials Project", "slab": {"atoms": 48, "thickness_A": 10.6, "surface_cell": {"a": 3.07, "b": 18.63, "gamma": 90.0}}}, "ground_state": {"method": "r²SCAN", "program": "dft", "energy_above_hull_meV_per_atom": 0, "magnetic_order": "none"}, "notes_on_the_results": {"notes": ["Another cut of this face gives 3.19 J/m², as the mean of its two sides."]}, "run_times": {"this_property": ["The learned potential PET-OMat, screening and relaxations of candidate slabs, 4 runs: from 50 s (at most 112 atoms, 1 face) to 2.8 min (at most 112 atoms, 13 faces) on 16 vCPUs (Intel Xeon), summing to 6.0 min.", "r²SCAN relaxation in a fixed cell, 4 runs (cell with vacuum): from 16 s (12 atoms, 144 k-points, 4 steps) to 8.4 min (48 atoms, 24 k-points, 6 steps) on 16 vCPUs, summing to 23 min.", "r²SCAN single point, 4 runs (12 atoms): from 11 s (1,296 k-points) to 2.2 min (1,404 k-points) on 4 vCPUs, summing to 4.1 min.", "r²SCAN single point, 3 runs (48 atoms, 54 k-points, cell with vacuum): 80 to 98 s each on 16 vCPUs (AMD EPYC), summing to 4.4 min.", "Together these used 9.3 vCPU-hours.", "These runs were for 4 cuts of its faces together."]}}